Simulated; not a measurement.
{"material": "amorphous Al₀.₈Ta₀.₂O₁.₄₆N₀.₁₆ on GaN", "family": "amorphous insulators on GaN and silicon carbide", "design": {"channel": "GaN", "host": "Al", "guest": "Ta", "share": 0.2, "nitrogen": 0.1}, "what": "one periodic stack of amorphous Al₀.₈Ta₀.₂O₁.₄₆N₀.₁₆ and GaN(0001), with two interfaces", "formula": "Al37Ga120Ta9H18N128O75", "method": "Quenched from the melt with the learned potential PET-MAD, and partly relaxed in r²SCAN with the channel's inner planes held. The barriers use this stack's line-up, HSE06 edges for the channel, and dielectric-dependent PBE0 edges for the vibrating glass. The channel is two mirrored halves, whose backs are capped with hydrogen and face each other across a gap.", "check_against_measurements": {"summary": "Barriers for holes were compared with 18 photoemission values from three groups, mostly of simple oxides on GaN. A change of insulator within one group's values was 0.63 eV off, against 1.03 eV for predicting no change, but among the metal oxides alone it was hardly better than predicting no change. Barriers for electrons failed the same check (1.6 eV off, no better than no change), and oxynitrides, the interface's own dipole and the other properties are unchecked.", "properties": {"barrier for holes": {"bar": "missed, with an error in a change of 0.63 eV, where 0.5 was allowed and predicting no change gives 1.03", "least_change_taken_as_resolved": "0.65 eV"}}, "failed": {"barrier for electrons": "an error in a change of 1.63 eV, against a bar of 0.50 and 1.60 for predicting no change"}}, "known_limit": "Against 12 measured cases on GaN and SiC, ten of this method's conduction edges were within about 0.8 eV, as often high as low. MgO's was about 3 eV too low, and that of an oxide of Al and Ti 1.5 eV too high. So a change in the barrier for electrons between insulators was no better than predicting none.", "caveats": ["By our own rule, a cell is partly crystallised if its cations' strongest Bragg peak is over half a perfect crystal's. Glassy ones have 0.15 to 0.4 of it, and some lie between.", "The hybrid's gaps of these glasses can miss those of real films by about 2 eV either way. Silica's is 9.9 eV against a measured 8.9 (Afanas'ev and Stesmans, 2000), and MgO's barriers on GaN are 2.3 eV for holes and 0.1 for electrons, against a measured 1.2 and 2.8 (Supardan and colleagues, 2019)."], "against_photoemission": "This very pair wasn't compared. In the check's Al₂O₃ on GaN, the insulator's conduction edge over the channel's valence edge is 0.13 eV above the median of 3 series of measurements (whose values span 0.8 eV), and the barrier for holes is within 0.1 eV of the median of 2 series of measurements (whose values span 0.8 eV). Nitrogen moves the valence edge, and this design may miss by another amount.", "quench_ps": 13.8, "partly_crystallised": false, "strongest_bragg_peak_of_the_cations": 0.277, "barriers_ev": {"electrons": 2.666, "holes": 0.447}, "r2scan_gap_at_one_k_point_ev": 1.373, "largest_force_left_ev_angstrom": 0.086, "structure_from_learned_potential": {"lattice_angstrom": [[9.567, 5.524, 0.0], [-9.567, 5.524, 0.0], [0.0, 0.0, 45.931]], "sites_fractional": [["Ga", 0.0003, 0.5002, 0.6117], ["Ga", 0.1682, 0.834, 0.612], ["Ga", 0.001, 0.9944, 0.6063], ["Ga", 0.164, 0.3256, 0.6107], ["Ga", 0.3257, 0.6601, 0.6107], ["Ga", 0.3314, 0.1626, 0.606], ["Ga", 0.496, 0.4911, 0.6133], ["Ga", 0.6686, 0.8332, 0.6123], ["Ga", 0.5008, 0.9916, 0.6101], ["Ga", 0.6673, 0.3353, 0.6095], ["Ga", 0.8348, 0.6647, 0.6114], ["Ga", 0.8351, 0.1609, 0.6115], ["N", 0.1644, 0.666, 0.597], ["N", 0.3357, 0.9952, 0.5959], ["N", 0.1661, 0.1646, 0.5945], ["N", 0.3321, 0.4946, 0.5983], ["N", 0.4966, 0.824, 0.597], ["N", 0.5, 0.333, 0.5961], ["N", 0.6629, 0.6606, 0.5996], ["N", 0.8332, 0.9969, 0.5956], ["N", 0.6679, 0.1644, 0.5988], ["N", 0.8358, 0.4992, 0.5963], ["N", 0.0013, 0.8272, 0.5956], ["N", 0.9997, 0.3326, 0.5981], ["Ga", 0.1661, 0.6668, 0.5545], ["Ga", 0.3331, 0.998, 0.5538], ["Ga", 0.1664, 0.167, 0.5528], ["Ga", 0.3337, 0.4993, 0.5549], ["Ga", 0.4996, 0.8317, 0.5545], ["Ga", 0.5007, 0.3347, 0.5537], ["Ga", 0.6662, 0.6658, 0.5555], ["Ga", 0.8326, 0.9995, 0.5538], ["Ga", 0.6671, 0.1664, 0.5548], ["Ga", 0.8346, 0.5008, 0.5542], ["Ga", 0.0004, 0.8316, 0.5537], ["Ga", 0.9999, 0.3337, 0.5549], ["N", 0.0, 0.5, 0.5404], ["N", 0.1667, 0.8333, 0.5404], ["N", 0.0, 0.0, 0.5404], ["N", 0.1667, 0.3333, 0.5404], ["N", 0.3333, 0.6667, 0.5404], ["N", 0.3333, 0.1667, 0.5404], ["N", 0.5, 0.5, 0.5404], ["N", 0.6667, 0.8333, 0.5404], ["N", 0.5, 0.0, 0.5404], ["N", 0.6667, 0.3333, 0.5404], ["N", 0.8333, 0.6667, 0.5404], ["N", 0.8333, 0.1667, 0.5404], ["Ga", 0.0, 0.5, 0.4978], ["Ga", 0.1667, 0.8333, 0.4978], ["Ga", 0.0, 0.0, 0.4978], ["Ga", 0.1667, 0.3333, 0.4978], ["Ga", 0.3333, 0.6667, 0.4978], ["Ga", 0.3333, 0.1667, 0.4978], ["Ga", 0.5, 0.5, 0.4978], ["Ga", 0.6667, 0.8333, 0.4978], ["Ga", 0.5, 0.0, 0.4978], ["Ga", 0.6667, 0.3333, 0.4978], ["Ga", 0.8333, 0.6667, 0.4978], ["Ga", 0.8333, 0.1667, 0.4978], ["N", 0.1667, 0.6667, 0.4838], ["N", 0.3333, 1.0, 0.4838], ["N", 0.1667, 0.1667, 0.4838], ["N", 0.3333, 0.5, 0.4838], ["N", 0.5, 0.8333, 0.4838], ["N", 0.5, 0.3333, 0.4838], ["N", 0.6667, 0.6667, 0.4838], ["N", 0.8333, 1.0, 0.4838], ["N", 0.6667, 0.1667, 0.4838], ["N", 0.8333, 0.5, 0.4838], ["N", 0.0, 0.8333, 0.4838], ["N", 1.0, 0.3333, 0.4838], ["Ga", 0.1667, 0.6667, 0.4412], ["Ga", 0.3333, 1.0, 0.4412], ["Ga", 0.1667, 0.1667, 0.4412], ["Ga", 0.3333, 0.5, 0.4412], ["Ga", 0.5, 0.8333, 0.4412], ["Ga", 0.5, 0.3333, 0.4412], ["Ga", 0.6667, 0.6667, 0.4412], ["Ga", 0.8333, 1.0, 0.4412], ["Ga", 0.6667, 0.1667, 0.4412], ["Ga", 0.8333, 0.5, 0.4412], ["Ga", 0.0, 0.8333, 0.4412], ["Ga", 1.0, 0.3333, 0.4412], ["N", 0.0, 0.5, 0.4273], ["N", 0.1667, 0.8333, 0.4273], ["N", 0.0, 0.0, 0.4273], ["N", 0.1667, 0.3333, 0.4273], ["N", 0.3333, 0.6667, 0.4273], ["N", 0.3333, 0.1667, 0.4273], ["N", 0.5, 0.5, 0.4273], ["N", 0.6667, 0.8333, 0.4273], ["N", 0.5, 0.0, 0.4273], ["N", 0.6667, 0.3333, 0.4273], ["N", 0.8333, 0.6667, 0.4273], ["N", 0.8333, 0.1667, 0.4273], ["Ga", 0.0, 0.5, 0.3847], ["Ga", 0.1667, 0.8333, 0.3847], ["Ga", 0.0, 0.0, 0.3847], ["Ga", 0.1667, 0.3333, 0.3847], ["Ga", 0.3333, 0.6667, 0.3847], ["Ga", 0.3333, 0.1667, 0.3847], ["Ga", 0.5, 0.5, 0.3847], ["Ga", 0.6667, 0.8333, 0.3847], ["Ga", 0.5, 0.0, 0.3847], ["Ga", 0.6667, 0.3333, 0.3847], ["Ga", 0.8333, 0.6667, 0.3847], ["Ga", 0.8333, 0.1667, 0.3847], ["N", 0.1667, 0.6667, 0.3707], ["N", 0.3333, 1.0, 0.3707], ["N", 0.1667, 0.1667, 0.3707], ["N", 0.3333, 0.5, 0.3707], ["N", 0.5, 0.8333, 0.3707], ["N", 0.5, 0.3333, 0.3707], ["N", 0.6667, 0.6667, 0.3707], ["N", 0.8333, 1.0, 0.3707], ["N", 0.6667, 0.1667, 0.3707], ["N", 0.8333, 0.5, 0.3707], ["N", 0.0, 0.8333, 0.3707], ["N", 1.0, 0.3333, 0.3707], ["H", 0.3333, 1.0, 0.3485], ["H", 0.1667, 0.1667, 0.3485], ["H", 0.3333, 0.5, 0.3485], ["H", 0.5, 0.8333, 0.3485], ["H", 0.6667, 0.6667, 0.3485], ["H", 0.6667, 0.1667, 0.3485], ["H", 0.8333, 0.5, 0.3485], ["H", 0.0, 0.8333, 0.3485], ["H", 1.0, 0.3333, 0.3485], ["Ga", 0.0116, 0.5081, 0.9992], ["Ga", 0.1753, 0.8359, 0.0031], ["Ga", 0.0071, 0.0021, 0.9999], ["Ga", 0.1707, 0.3387, 0.0002], ["Ga", 0.3447, 0.6756, 0.9995], ["Ga", 0.3455, 0.1699, 0.9998], ["Ga", 0.5038, 0.5035, 0.0029], ["Ga", 0.6801, 0.8428, 0.9977], ["Ga", 0.5143, 0.0071, 0.9981], ["Ga", 0.6729, 0.3382, 0.0018], ["Ga", 0.8334, 0.6687, 0.0023], ["Ga", 0.8442, 0.1751, 0.9984], ["N", 0.176, 0.6698, 0.0146], ["N", 0.3455, 0.004, 0.0142], ["N", 0.1757, 0.1708, 0.0122], ["N", 0.3374, 0.504, 0.0147], ["N", 0.5131, 0.8425, 0.0127], ["N", 0.5046, 0.3364, 0.0152], ["N", 0.6684, 0.6734, 0.015], ["N", 0.8444, 0.0089, 0.0137], ["N", 0.6765, 0.1731, 0.0138], ["N", 0.8417, 0.5047, 0.0135], ["N", 0.0041, 0.8338, 0.0148], ["N", 0.0057, 0.3399, 0.0139], ["Ga", 0.1678, 0.6662, 0.0569], ["Ga", 0.336, 0.001, 0.0567], ["Ga", 0.1679, 0.1672, 0.0559], ["Ga", 0.3333, 0.5006, 0.0568], ["Ga", 0.5023, 0.835, 0.0557], ["Ga", 0.5, 0.3332, 0.0573], ["Ga", 0.6666, 0.6685, 0.0571], ["Ga", 0.8345, 0.0012, 0.0561], ["Ga", 0.668, 0.1668, 0.0563], ["Ga", 0.8349, 0.5005, 0.0566], ["Ga", 0.0003, 0.8337, 0.0571], ["Ga", 0.0001, 0.3337, 0.0563], ["N", 0.0, 0.5, 0.0705], ["N", 0.1667, 0.8333, 0.0705], ["N", 0.0, 0.0, 0.0705], ["N", 0.1667, 0.3333, 0.0705], ["N", 0.3333, 0.6667, 0.0705], ["N", 0.3333, 0.1667, 0.0705], ["N", 0.5, 0.5, 0.0705], ["N", 0.6667, 0.8333, 0.0705], ["N", 0.5, 0.0, 0.0705], ["N", 0.6667, 0.3333, 0.0705], ["N", 0.8333, 0.6667, 0.0705], ["N", 0.8333, 0.1667, 0.0705], ["Ga", 0.0, 0.5, 0.1131], ["Ga", 0.1667, 0.8333, 0.1131], ["Ga", 0.0, 0.0, 0.1131], ["Ga", 0.1667, 0.3333, 0.1131], ["Ga", 0.3333, 0.6667, 0.1131], ["Ga", 0.3333, 0.1667, 0.1131], ["Ga", 0.5, 0.5, 0.1131], ["Ga", 0.6667, 0.8333, 0.1131], ["Ga", 0.5, 0.0, 0.1131], ["Ga", 0.6667, 0.3333, 0.1131], ["Ga", 0.8333, 0.6667, 0.1131], ["Ga", 0.8333, 0.1667, 0.1131], ["N", 0.1667, 0.6667, 0.127], ["N", 0.3333, 1.0, 0.127], ["N", 0.1667, 0.1667, 0.127], ["N", 0.3333, 0.5, 0.127], ["N", 0.5, 0.8333, 0.127], ["N", 0.5, 0.3333, 0.127], ["N", 0.6667, 0.6667, 0.127], ["N", 0.8333, 1.0, 0.127], ["N", 0.6667, 0.1667, 0.127], ["N", 0.8333, 0.5, 0.127], ["N", 0.0, 0.8333, 0.127], ["N", 1.0, 0.3333, 0.127], ["Ga", 0.1667, 0.6667, 0.1696], ["Ga", 0.3333, 1.0, 0.1696], ["Ga", 0.1667, 0.1667, 0.1696], ["Ga", 0.3333, 0.5, 0.1696], ["Ga", 0.5, 0.8333, 0.1696], ["Ga", 0.5, 0.3333, 0.1696], ["Ga", 0.6667, 0.6667, 0.1696], ["Ga", 0.8333, 1.0, 0.1696], ["Ga", 0.6667, 0.1667, 0.1696], ["Ga", 0.8333, 0.5, 0.1696], ["Ga", 0.0, 0.8333, 0.1696], ["Ga", 1.0, 0.3333, 0.1696], ["N", 0.0, 0.5, 0.1836], ["N", 0.1667, 0.8333, 0.1836], ["N", 0.0, 0.0, 0.1836], ["N", 0.1667, 0.3333, 0.1836], ["N", 0.3333, 0.6667, 0.1836], ["N", 0.3333, 0.1667, 0.1836], ["N", 0.5, 0.5, 0.1836], ["N", 0.6667, 0.8333, 0.1836], ["N", 0.5, 0.0, 0.1836], ["N", 0.6667, 0.3333, 0.1836], ["N", 0.8333, 0.6667, 0.1836], ["N", 0.8333, 0.1667, 0.1836], ["Ga", 0.0, 0.5, 0.2262], ["Ga", 0.1667, 0.8333, 0.2262], ["Ga", 0.0, 0.0, 0.2262], ["Ga", 0.1667, 0.3333, 0.2262], ["Ga", 0.3333, 0.6667, 0.2262], ["Ga", 0.3333, 0.1667, 0.2262], ["Ga", 0.5, 0.5, 0.2262], ["Ga", 0.6667, 0.8333, 0.2262], ["Ga", 0.5, 0.0, 0.2262], ["Ga", 0.6667, 0.3333, 0.2262], ["Ga", 0.8333, 0.6667, 0.2262], ["Ga", 0.8333, 0.1667, 0.2262], ["N", 0.1667, 0.6667, 0.2401], ["N", 0.3333, 1.0, 0.2401], ["N", 0.1667, 0.1667, 0.2401], ["N", 0.3333, 0.5, 0.2401], ["N", 0.5, 0.8333, 0.2401], ["N", 0.5, 0.3333, 0.2401], ["N", 0.6667, 0.6667, 0.2401], ["N", 0.8333, 1.0, 0.2401], ["N", 0.6667, 0.1667, 0.2401], ["N", 0.8333, 0.5, 0.2401], ["N", 0.0, 0.8333, 0.2401], ["N", 1.0, 0.3333, 0.2401], ["H", 0.3333, 1.0, 0.2623], ["H", 0.1667, 0.1667, 0.2623], ["H", 0.3333, 0.5, 0.2623], ["H", 0.5, 0.8333, 0.2623], ["H", 0.6667, 0.6667, 0.2623], ["H", 0.6667, 0.1667, 0.2623], ["H", 0.8333, 0.5, 0.2623], ["H", 0.0, 0.8333, 0.2623], ["H", 1.0, 0.3333, 0.2623], ["Al", 0.8394, 0.0547, 0.7826], ["O", 0.2728, 0.2337, 0.7019], ["Al", 0.189, 0.9858, 0.9467], ["N", 0.3015, 0.2652, 0.806], ["O", 0.5536, 0.4131, 0.8386], ["Al", 0.0074, 0.8305, 0.6678], ["O", 0.6034, 0.4402, 0.7841], ["Al", 0.1244, 0.7537, 0.7284], ["N", 0.4415, 0.1428, 0.6933], ["O", 0.6393, 0.345, 0.9622], ["O", 0.0353, 0.5246, 0.9583], ["Ta", 0.8967, 0.8934, 0.7327], ["O", 0.3191, 0.9751, 0.8008], ["O", 0.9794, 0.7414, 0.9269], ["O", 0.8928, 0.5998, 0.8745], ["Al", 0.7403, 0.909, 0.8878], ["O", 0.3782, 0.7509, 0.8063], ["O", 0.7742, 0.3171, 0.6923], ["O", 0.3422, 0.1531, 0.6454], ["O", 0.3735, 0.6936, 0.8628], ["O", 0.4868, 0.9774, 0.7595], ["O", 0.4404, 0.4504, 0.6563], ["Al", 0.3643, 0.674, 0.7182], ["O", 0.6764, 0.8949, 0.782], ["Al", 0.6262, 0.9513, 0.7427], ["O", 0.3067, 0.4406, 0.8529], ["O", 0.0244, 0.2102, 0.7063], ["O", 0.8218, 0.8223, 0.9061], ["Al", 0.3031, 0.1051, 0.7209], ["O", 0.4414, 0.5715, 0.7971], ["Al", 0.9715, 0.5426, 0.783], ["Ta", 0.468, 0.1136, 0.7769], ["Al", 0.9584, 0.9993, 0.8389], ["O", 0.4829, 0.9679, 0.6511], ["O", 0.679, 0.872, 0.6502], ["O", 0.9976, 0.5237, 0.653], ["Al", 0.9364, 0.7649, 0.8909], ["O", 0.2302, 0.7228, 0.9137], ["O", 0.0177, 0.9859, 0.6459], ["Al", 0.3464, 0.5093, 0.9504], ["O", 0.3629, 0.1778, 0.756], ["O", 0.7241, 0.3421, 0.8531], ["O", 0.7851, 0.9244, 0.8517], ["O", 0.2925, 0.0968, 0.8512], ["Al", 0.1936, 0.3189, 0.7204], ["Al", 0.6927, 0.4028, 0.8198], ["O", 0.0906, 0.3285, 0.9076], ["N", 0.578, 0.87, 0.9094], ["O", 0.8635, 0.6799, 0.6513], ["O", 0.1712, 0.9325, 0.7265], ["O", 0.8255, 0.0789, 0.9056], ["O", 0.7431, 0.9034, 0.7247], ["O", 0.7791, 0.6581, 0.9633], ["O", 0.0017, 0.6775, 0.6958], ["N", 0.819, 0.7121, 0.7493], ["Al", 0.1165, 0.1522, 0.7887], ["O", 0.2731, 0.6147, 0.6505], ["O", 0.8632, 0.1945, 0.9581], ["O", 0.2417, 0.72, 0.7059], ["O", 0.3574, 0.131, 0.9593], ["Al", 0.865, 0.8239, 0.9435], ["O", 0.6781, 0.4979, 0.9106], ["O", 0.8867, 0.3787, 0.9137], ["Al", 0.6141, 0.1763, 0.7067], ["O", 0.0775, 0.9954, 0.8087], ["Al", 0.7685, 0.2809, 0.7663], ["Al", 0.0, 0.3548, 0.939], ["Ta", 0.3933, 0.725, 0.902], ["O", 0.188, 0.9925, 0.9105], ["O", 0.9131, 0.362, 0.7907], ["Al", 0.178, 0.9435, 0.8295], ["O", 0.9785, 0.0393, 0.7605], ["Ta", 0.8196, 0.488, 0.6753], ["O", 0.8678, 0.5605, 0.8129], ["O", 0.3749, 0.6719, 0.9607], ["N", 0.1221, 0.6885, 0.7653], ["N", 0.9718, 0.1527, 0.8098], ["O", 0.8341, 0.465, 0.7548], ["O", 0.6022, 0.0076, 0.7053], ["O", 0.5704, 0.0483, 0.9578], ["O", 0.7066, 0.5137, 0.7028], ["O", 0.1885, 0.8376, 0.9631], ["O", 0.4745, 0.7514, 0.747], ["Al", 0.4037, 0.2801, 0.6736], ["O", 0.7722, 0.1266, 0.7572], ["Al", 0.3705, 0.5541, 0.6713], ["Ta", 0.3685, 0.3026, 0.845], ["O", 0.3644, 0.5363, 0.9122], ["Al", 0.5321, 0.1788, 0.9434], ["Al", 0.7094, 0.0187, 0.9377], ["O", 0.1488, 0.2807, 0.6506], ["Al", 0.2521, 0.3908, 0.8902], ["N", 0.0185, 0.8665, 0.8571], ["Al", 0.0985, 0.6903, 0.9389], ["Al", 0.9705, 0.6824, 0.8412], ["Al", 0.2435, 0.7813, 0.795], ["Al", 0.9586, 0.2061, 0.8831], ["O", 0.8634, 0.1498, 0.6515], ["O", 0.6774, 0.3964, 0.6474], ["O", 0.9461, 0.3034, 0.8563], ["O", 0.478, 0.7223, 0.6876], ["Al", 0.5076, 0.7509, 0.7845], ["O", 0.4881, 0.4855, 0.9615], ["O", 0.6182, 0.2365, 0.7428], ["Ta", 0.0006, 0.1296, 0.6694], ["O", 0.7435, 0.8913, 0.9588], ["O", 0.2816, 0.492, 0.7061], ["Ta", 0.7493, 0.3891, 0.8921], ["Ta", 0.4129, 0.4093, 0.7768], ["Al", 0.6468, 0.4996, 0.9468], ["Al", 0.5746, 0.898, 0.6739], ["O", 0.1756, 0.3754, 0.9606], ["O", 0.6352, 0.2361, 0.7983], ["Al", 0.1527, 0.674, 0.6704], ["O", 0.5936, 0.2221, 0.9084], ["N", 0.1819, 0.8472, 0.6545], ["Al", 0.9983, 0.3274, 0.8206], ["O", 0.0252, 0.9679, 0.9604], ["O", 0.053, 0.1229, 0.8688], ["O", 0.2159, 0.313, 0.7583], ["O", 0.4987, 0.4765, 0.7392], ["O", 0.9708, 0.9322, 0.6942], ["Al", 0.1798, 0.0796, 0.8816], ["Ta", 0.6989, 0.5232, 0.7444], ["Al", 0.3551, 0.0119, 0.6631], ["O", 0.1456, 0.4969, 0.8165], ["O", 0.308, 0.2681, 0.8882], ["O", 0.1413, 0.7624, 0.8263], ["Al", 0.3131, 0.5894, 0.8297]]}, "structure_after_r2scan": {"lattice_angstrom": [[9.567, 5.524, 0.0], [-9.567, 5.524, 0.0], [0.0, 0.0, 45.931]], "sites_fractional": [["Ga", 0.996, 0.4992, 0.6121], ["Ga", 0.1636, 0.8331, 0.6122], ["Ga", 0.9981, 0.9942, 0.6068], ["Ga", 0.1602, 0.3248, 0.6109], ["Ga", 0.3217, 0.6592, 0.6108], ["Ga", 0.3284, 0.1621, 0.6059], ["Ga", 0.4923, 0.4901, 0.6136], ["Ga", 0.6646, 0.833, 0.6127], ["Ga", 0.4966, 0.9911, 0.6106], ["Ga", 0.6643, 0.3355, 0.6097], ["Ga", 0.8306, 0.6638, 0.6115], ["Ga", 0.8316, 0.1606, 0.6114], ["N", 0.1605, 0.665, 0.597], ["N", 0.3322, 0.9945, 0.5959], ["N", 0.163, 0.1643, 0.5946], ["N", 0.3287, 0.4938, 0.5983], ["N", 0.4931, 0.824, 0.5971], ["N", 0.4968, 0.3326, 0.5961], ["N", 0.6592, 0.6604, 0.5995], ["N", 0.83, 0.9961, 0.5958], ["N", 0.6643, 0.1639, 0.5988], ["N", 0.8328, 0.4991, 0.5962], ["N", 0.9974, 0.827, 0.5957], ["N", 0.9965, 0.3323, 0.5981], ["Ga", 0.1656, 0.6668, 0.5547], ["Ga", 0.3329, 0.9979, 0.5539], ["Ga", 0.1659, 0.167, 0.553], ["Ga", 0.3333, 0.4993, 0.5551], ["Ga", 0.4992, 0.8317, 0.5547], ["Ga", 0.5004, 0.3348, 0.5539], ["Ga", 0.6655, 0.6658, 0.5557], ["Ga", 0.8323, 0.9993, 0.554], ["Ga", 0.6665, 0.1663, 0.555], ["Ga", 0.8344, 0.5009, 0.5544], ["Ga", 0.0001, 0.8317, 0.5539], ["Ga", 0.9996, 0.3338, 0.555], ["N", 0.0, 0.5, 0.5404], ["N", 0.1667, 0.8333, 0.5404], ["N", 0.0, 0.0, 0.5404], ["N", 0.1667, 0.3333, 0.5404], ["N", 0.3333, 0.6667, 0.5404], ["N", 0.3333, 0.1667, 0.5404], ["N", 0.5, 0.5, 0.5404], ["N", 0.6667, 0.8333, 0.5404], ["N", 0.5, 0.0, 0.5404], ["N", 0.6667, 0.3333, 0.5404], ["N", 0.8333, 0.6667, 0.5404], ["N", 0.8333, 0.1667, 0.5404], ["Ga", 0.0, 0.5, 0.4978], ["Ga", 0.1667, 0.8333, 0.4978], ["Ga", 0.0, 0.0, 0.4978], ["Ga", 0.1667, 0.3333, 0.4978], ["Ga", 0.3333, 0.6667, 0.4978], ["Ga", 0.3333, 0.1667, 0.4978], ["Ga", 0.5, 0.5, 0.4978], ["Ga", 0.6667, 0.8333, 0.4978], ["Ga", 0.5, 0.0, 0.4978], ["Ga", 0.6667, 0.3333, 0.4978], ["Ga", 0.8333, 0.6667, 0.4978], ["Ga", 0.8333, 0.1667, 0.4978], ["N", 0.1667, 0.6667, 0.4838], ["N", 0.3333, 1.0, 0.4838], ["N", 0.1667, 0.1667, 0.4838], ["N", 0.3333, 0.5, 0.4838], ["N", 0.5, 0.8333, 0.4838], ["N", 0.5, 0.3333, 0.4838], ["N", 0.6667, 0.6667, 0.4838], ["N", 0.8333, 1.0, 0.4838], ["N", 0.6667, 0.1667, 0.4838], ["N", 0.8333, 0.5, 0.4838], ["N", 0.0, 0.8333, 0.4838], ["N", 1.0, 0.3333, 0.4838], ["Ga", 0.1667, 0.6667, 0.4412], ["Ga", 0.3333, 1.0, 0.4412], ["Ga", 0.1667, 0.1667, 0.4412], ["Ga", 0.3333, 0.5, 0.4412], ["Ga", 0.5, 0.8333, 0.4412], ["Ga", 0.5, 0.3333, 0.4412], ["Ga", 0.6667, 0.6667, 0.4412], ["Ga", 0.8333, 1.0, 0.4412], ["Ga", 0.6667, 0.1667, 0.4412], ["Ga", 0.8333, 0.5, 0.4412], ["Ga", 0.0, 0.8333, 0.4412], ["Ga", 1.0, 0.3333, 0.4412], ["N", 0.0, 0.5, 0.4273], ["N", 0.1667, 0.8333, 0.4273], ["N", 0.0, 0.0, 0.4273], ["N", 0.1667, 0.3333, 0.4273], ["N", 0.3333, 0.6667, 0.4273], ["N", 0.3333, 0.1667, 0.4273], ["N", 0.5, 0.5, 0.4273], ["N", 0.6667, 0.8333, 0.4273], ["N", 0.5, 0.0, 0.4273], ["N", 0.6667, 0.3333, 0.4273], ["N", 0.8333, 0.6667, 0.4273], ["N", 0.8333, 0.1667, 0.4273], ["Ga", 0.0, 0.5, 0.3847], ["Ga", 0.1667, 0.8333, 0.3847], ["Ga", 0.0, 0.0, 0.3847], ["Ga", 0.1667, 0.3333, 0.3847], ["Ga", 0.3333, 0.6667, 0.3847], ["Ga", 0.3333, 0.1667, 0.3847], ["Ga", 0.5, 0.5, 0.3847], ["Ga", 0.6667, 0.8333, 0.3847], ["Ga", 0.5, 0.0, 0.3847], ["Ga", 0.6667, 0.3333, 0.3847], ["Ga", 0.8333, 0.6667, 0.3847], ["Ga", 0.8333, 0.1667, 0.3847], ["N", 0.1667, 0.6667, 0.3707], ["N", 0.3333, 1.0, 0.3707], ["N", 0.1667, 0.1667, 0.3707], ["N", 0.3333, 0.5, 0.3707], ["N", 0.5, 0.8333, 0.3707], ["N", 0.5, 0.3333, 0.3707], ["N", 0.6667, 0.6667, 0.3707], ["N", 0.8333, 1.0, 0.3707], ["N", 0.6667, 0.1667, 0.3707], ["N", 0.8333, 0.5, 0.3707], ["N", 0.0, 0.8333, 0.3707], ["N", 1.0, 0.3333, 0.3707], ["H", 0.3333, 1.0, 0.3485], ["H", 0.1667, 0.1667, 0.3485], ["H", 0.3333, 0.5, 0.3485], ["H", 0.5, 0.8333, 0.3485], ["H", 0.6667, 0.6667, 0.3485], ["H", 0.6667, 0.1667, 0.3485], ["H", 0.8333, 0.5, 0.3485], ["H", 0.0, 0.8333, 0.3485], ["H", 1.0, 0.3333, 0.3485], ["Ga", 0.0083, 0.5067, 0.9991], ["Ga", 0.1716, 0.8347, 0.0027], ["Ga", 0.003, 0.0009, 1.0], ["Ga", 0.1672, 0.3375, 1.0], ["Ga", 0.3413, 0.6744, 0.9993], ["Ga", 0.3414, 0.1687, 0.9995], ["Ga", 0.5, 0.5026, 0.0027], ["Ga", 0.6762, 0.8418, 0.9979], ["Ga", 0.5103, 0.0061, 0.9981], ["Ga", 0.6692, 0.3368, 0.0013], ["Ga", 0.8295, 0.6674, 0.002], ["Ga", 0.8406, 0.1744, 0.9982], ["N", 0.1731, 0.6692, 0.0144], ["N", 0.3419, 0.003, 0.0141], ["N", 0.1723, 0.1695, 0.0122], ["N", 0.3343, 0.5032, 0.0147], ["N", 0.5095, 0.8415, 0.0127], ["N", 0.5013, 0.3354, 0.015], ["N", 0.6651, 0.6724, 0.0151], ["N", 0.8412, 0.0082, 0.0137], ["N", 0.673, 0.1722, 0.0137], ["N", 0.8382, 0.5036, 0.0133], ["N", 0.0006, 0.8325, 0.0147], ["N", 0.0027, 0.339, 0.014], ["Ga", 0.1676, 0.6662, 0.0566], ["Ga", 0.3357, 0.0009, 0.0564], ["Ga", 0.1676, 0.1672, 0.0558], ["Ga", 0.333, 0.5005, 0.0567], ["Ga", 0.5018, 0.8348, 0.0556], ["Ga", 0.4997, 0.3331, 0.0571], ["Ga", 0.6661, 0.6683, 0.057], ["Ga", 0.8342, 0.0013, 0.056], ["Ga", 0.6676, 0.1668, 0.0561], ["Ga", 0.8345, 0.5004, 0.0564], ["Ga", 0.9998, 0.8334, 0.0569], ["Ga", 0.9997, 0.3336, 0.0562], ["N", 0.0, 0.5, 0.0705], ["N", 0.1667, 0.8333, 0.0705], ["N", 0.0, 0.0, 0.0705], ["N", 0.1667, 0.3333, 0.0705], ["N", 0.3333, 0.6667, 0.0705], ["N", 0.3333, 0.1667, 0.0705], ["N", 0.5, 0.5, 0.0705], ["N", 0.6667, 0.8333, 0.0705], ["N", 0.5, 0.0, 0.0705], ["N", 0.6667, 0.3333, 0.0705], ["N", 0.8333, 0.6667, 0.0705], ["N", 0.8333, 0.1667, 0.0705], ["Ga", 0.0, 0.5, 0.1131], ["Ga", 0.1667, 0.8333, 0.1131], ["Ga", 0.0, 0.0, 0.1131], ["Ga", 0.1667, 0.3333, 0.1131], ["Ga", 0.3333, 0.6667, 0.1131], ["Ga", 0.3333, 0.1667, 0.1131], ["Ga", 0.5, 0.5, 0.1131], ["Ga", 0.6667, 0.8333, 0.1131], ["Ga", 0.5, 0.0, 0.1131], ["Ga", 0.6667, 0.3333, 0.1131], ["Ga", 0.8333, 0.6667, 0.1131], ["Ga", 0.8333, 0.1667, 0.1131], ["N", 0.1667, 0.6667, 0.127], ["N", 0.3333, 1.0, 0.127], ["N", 0.1667, 0.1667, 0.127], ["N", 0.3333, 0.5, 0.127], ["N", 0.5, 0.8333, 0.127], ["N", 0.5, 0.3333, 0.127], ["N", 0.6667, 0.6667, 0.127], ["N", 0.8333, 1.0, 0.127], ["N", 0.6667, 0.1667, 0.127], ["N", 0.8333, 0.5, 0.127], ["N", 0.0, 0.8333, 0.127], ["N", 1.0, 0.3333, 0.127], ["Ga", 0.1667, 0.6667, 0.1696], ["Ga", 0.3333, 1.0, 0.1696], ["Ga", 0.1667, 0.1667, 0.1696], ["Ga", 0.3333, 0.5, 0.1696], ["Ga", 0.5, 0.8333, 0.1696], ["Ga", 0.5, 0.3333, 0.1696], ["Ga", 0.6667, 0.6667, 0.1696], ["Ga", 0.8333, 1.0, 0.1696], ["Ga", 0.6667, 0.1667, 0.1696], ["Ga", 0.8333, 0.5, 0.1696], ["Ga", 0.0, 0.8333, 0.1696], ["Ga", 1.0, 0.3333, 0.1696], ["N", 0.0, 0.5, 0.1836], ["N", 0.1667, 0.8333, 0.1836], ["N", 0.0, 0.0, 0.1836], ["N", 0.1667, 0.3333, 0.1836], ["N", 0.3333, 0.6667, 0.1836], ["N", 0.3333, 0.1667, 0.1836], ["N", 0.5, 0.5, 0.1836], ["N", 0.6667, 0.8333, 0.1836], ["N", 0.5, 0.0, 0.1836], ["N", 0.6667, 0.3333, 0.1836], ["N", 0.8333, 0.6667, 0.1836], ["N", 0.8333, 0.1667, 0.1836], ["Ga", 0.0, 0.5, 0.2262], ["Ga", 0.1667, 0.8333, 0.2262], ["Ga", 0.0, 0.0, 0.2262], ["Ga", 0.1667, 0.3333, 0.2262], ["Ga", 0.3333, 0.6667, 0.2262], ["Ga", 0.3333, 0.1667, 0.2262], ["Ga", 0.5, 0.5, 0.2262], ["Ga", 0.6667, 0.8333, 0.2262], ["Ga", 0.5, 0.0, 0.2262], ["Ga", 0.6667, 0.3333, 0.2262], ["Ga", 0.8333, 0.6667, 0.2262], ["Ga", 0.8333, 0.1667, 0.2262], ["N", 0.1667, 0.6667, 0.2401], ["N", 0.3333, 1.0, 0.2401], ["N", 0.1667, 0.1667, 0.2401], ["N", 0.3333, 0.5, 0.2401], ["N", 0.5, 0.8333, 0.2401], ["N", 0.5, 0.3333, 0.2401], ["N", 0.6667, 0.6667, 0.2401], ["N", 0.8333, 1.0, 0.2401], ["N", 0.6667, 0.1667, 0.2401], ["N", 0.8333, 0.5, 0.2401], ["N", 0.0, 0.8333, 0.2401], ["N", 1.0, 0.3333, 0.2401], ["H", 0.3333, 1.0, 0.2623], ["H", 0.1667, 0.1667, 0.2623], ["H", 0.3333, 0.5, 0.2623], ["H", 0.5, 0.8333, 0.2623], ["H", 0.6667, 0.6667, 0.2623], ["H", 0.6667, 0.1667, 0.2623], ["H", 0.8333, 0.5, 0.2623], ["H", 0.0, 0.8333, 0.2623], ["H", 1.0, 0.3333, 0.2623], ["Al", 0.8209, 0.0515, 0.7829], ["O", 0.2547, 0.2271, 0.7014], ["Al", 0.179, 0.9838, 0.9463], ["N", 0.2829, 0.261, 0.806], ["O", 0.5331, 0.4099, 0.8385], ["Al", 0.9972, 0.8288, 0.6686], ["O", 0.5848, 0.4374, 0.7841], ["Al", 0.1098, 0.7486, 0.7283], ["N", 0.4291, 0.1422, 0.6934], ["O", 0.6313, 0.3418, 0.9619], ["O", 0.028, 0.5222, 0.9583], ["Ta", 0.8769, 0.8897, 0.7328], ["O", 0.2997, 0.9698, 0.8003], ["O", 0.9671, 0.7362, 0.9268], ["O", 0.8786, 0.5976, 0.8743], ["Al", 0.725, 0.9022, 0.8876], ["O", 0.3581, 0.7463, 0.8066], ["O", 0.7616, 0.3154, 0.6926], ["O", 0.334, 0.1507, 0.6452], ["O", 0.3626, 0.6875, 0.8627], ["O", 0.466, 0.9717, 0.7588], ["O", 0.4294, 0.4466, 0.6563], ["Al", 0.3497, 0.6683, 0.7183], ["O", 0.6571, 0.8918, 0.782], ["Al", 0.6085, 0.9479, 0.7433], ["O", 0.2862, 0.4324, 0.8532], ["O", 0.0099, 0.2089, 0.7063], ["O", 0.8115, 0.8206, 0.9063], ["Al", 0.2879, 0.1004, 0.7206], ["O", 0.4237, 0.5683, 0.7978], ["Al", 0.9504, 0.5412, 0.783], ["Ta", 0.4496, 0.1086, 0.7767], ["Al", 0.9404, 0.9962, 0.8385], ["O", 0.4733, 0.9659, 0.6513], ["O", 0.6687, 0.8705, 0.6506], ["O", 0.9887, 0.5222, 0.653], ["Al", 0.9244, 0.7623, 0.8911], ["O", 0.2178, 0.7176, 0.9133], ["O", 0.0122, 0.9854, 0.6463], ["Al", 0.3387, 0.5058, 0.95], ["O", 0.3438, 0.1718, 0.7558], ["O", 0.7064, 0.3405, 0.8527], ["O", 0.7673, 0.9161, 0.8514], ["O", 0.2748, 0.0907, 0.8507], ["Al", 0.1791, 0.3153, 0.7204], ["Al", 0.6729, 0.4014, 0.8197], ["O", 0.074, 0.3241, 0.9077], ["N", 0.5649, 0.8616, 0.9099], ["O", 0.855, 0.6804, 0.6512], ["O", 0.1583, 0.9269, 0.7247], ["O", 0.8095, 0.0733, 0.9055], ["O", 0.7222, 0.8972, 0.7246], ["O", 0.7706, 0.6548, 0.9633], ["O", 0.9873, 0.6735, 0.6958], ["N", 0.8008, 0.709, 0.7494], ["Al", 0.0983, 0.1495, 0.7891], ["O", 0.2643, 0.612, 0.6501], ["O", 0.8548, 0.194, 0.9581], ["O", 0.2264, 0.713, 0.7058], ["O", 0.3484, 0.1284, 0.959], ["Al", 0.8548, 0.8211, 0.9436], ["O", 0.6628, 0.4926, 0.9101], ["O", 0.874, 0.3803, 0.9139], ["Al", 0.6007, 0.1747, 0.7071], ["O", 0.0593, 0.9919, 0.8086], ["Al", 0.7494, 0.2781, 0.7669], ["Al", 0.9854, 0.3524, 0.9386], ["Ta", 0.3811, 0.7195, 0.902], ["O", 0.1722, 0.9873, 0.9102], ["O", 0.8925, 0.361, 0.7916], ["Al", 0.16, 0.9391, 0.8289], ["O", 0.958, 0.0338, 0.7606], ["Ta", 0.8085, 0.4877, 0.6762], ["O", 0.8464, 0.5607, 0.8128], ["O", 0.3659, 0.6678, 0.9604], ["N", 0.1032, 0.6834, 0.765], ["N", 0.9529, 0.1499, 0.81], ["O", 0.8139, 0.462, 0.7548], ["O", 0.5872, 0.0055, 0.7055], ["O", 0.5615, 0.0457, 0.9577], ["O", 0.6905, 0.5113, 0.7025], ["O", 0.1781, 0.8352, 0.9627], ["O", 0.4557, 0.7456, 0.7475], ["Al", 0.389, 0.2753, 0.6737], ["O", 0.7537, 0.1239, 0.7575], ["Al", 0.3598, 0.5509, 0.6715], ["Ta", 0.3491, 0.2961, 0.8454], ["O", 0.3516, 0.5301, 0.9118], ["Al", 0.5232, 0.1759, 0.9431], ["Al", 0.6949, 0.0107, 0.9374], ["O", 0.1386, 0.2768, 0.6505], ["Al", 0.2355, 0.3834, 0.8905], ["N", 0.0054, 0.8659, 0.8575], ["Al", 0.0878, 0.6871, 0.9385], ["Al", 0.9518, 0.6811, 0.8409], ["Al", 0.2244, 0.7766, 0.7946], ["Al", 0.9418, 0.2014, 0.8831], ["O", 0.8545, 0.1478, 0.6513], ["O", 0.6708, 0.3973, 0.6472], ["O", 0.9229, 0.2972, 0.8569], ["O", 0.465, 0.7192, 0.6879], ["Al", 0.4885, 0.7472, 0.785], ["O", 0.4813, 0.4839, 0.9615], ["O", 0.6001, 0.2325, 0.743], ["Ta", 0.9901, 0.1269, 0.6698], ["O", 0.7342, 0.8882, 0.959], ["O", 0.2681, 0.4874, 0.7057], ["Ta", 0.7369, 0.3871, 0.8915], ["Ta", 0.394, 0.4059, 0.7773], ["Al", 0.6384, 0.4966, 0.9466], ["Al", 0.5637, 0.8953, 0.6746], ["O", 0.1704, 0.3716, 0.9606], ["O", 0.6145, 0.2327, 0.7984], ["Al", 0.1422, 0.6706, 0.6702], ["O", 0.5824, 0.218, 0.9079], ["N", 0.1722, 0.8446, 0.6546], ["Al", 0.977, 0.3236, 0.8213], ["O", 0.0157, 0.9646, 0.9605], ["O", 0.0357, 0.1194, 0.8685], ["O", 0.1985, 0.3089, 0.7582], ["O", 0.4799, 0.4718, 0.7394], ["O", 0.953, 0.9282, 0.6943], ["Al", 0.1576, 0.0674, 0.8806], ["Ta", 0.6792, 0.5199, 0.7444], ["Al", 0.3452, 0.0097, 0.6635], ["O", 0.1278, 0.4897, 0.8172], ["O", 0.2882, 0.2586, 0.8882], ["O", 0.1204, 0.7571, 0.8256], ["Al", 0.2954, 0.5834, 0.83]]}, "definitions": "The barrier for holes is the channel's valence edge less the insulator's, and that for electrons is the insulator's conduction edge less the channel's. By our own rule, the glass's valence edge passes over one filled level for every 20 anions, which in oxides usually puts it 0.2 to 0.7 eV under the highest, and with nitrogen can put it further. Its conduction edge passes over up to as many empty levels that are spread over fewer than ten atoms.", "run_times": ["r²SCAN and HSE06 on the channel's crystal (4 atoms): 11 s on 16 vCPUs (Intel Xeon).", "melt, quench and vibrations of the glass with PET-MAD, 6 runs (118 atoms): 2,438 to 2,693 s each on 4 vCPUs (AMD EPYC).", "r²SCAN relaxation of the glass in the DFT code, 6 runs (118 atoms): 90 to 582 s each on 16 vCPUs (AMD EPYC, Intel Xeon).", "levels of the glass in the DFT code, once with HSE06 and twice with dielectric-dependent PBE0, 6 runs (118 atoms): 166 to 440 s each on 16 vCPUs (AMD EPYC, Intel Xeon).", "melt and quench of the insulator on the channel with PET-MAD, 10 runs (297 atoms): 1,401 to 1,637 s each on 16 vCPUs (AMD EPYC).", "r²SCAN relaxation of the stack in the DFT code, 10 runs (387 atoms): 356 to 1,116 s each on 16 vCPUs (AMD EPYC, Intel Xeon)."]}